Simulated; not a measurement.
{"formula": "Li4NiNbO6", "space_group": "C2", "property": "relaxed structure and formation energy", "method": {"name": "r²SCAN+U (U = 2.4 eV on Ni)", "program": "dft", "known_error": "On oxides and halides with a U in our tests, it missed measured formation enthalpies by 0.03 eV per atom and volumes by 1% on average. Its competing phases and elements may have used any of our builds. Put on one zero, their energies agreed within 0.13 meV per atom in nine of ten, but about one magnetic run in fifty ended in another state."}, "notes": ["A learned potential took the relaxation's first steps, and DFT finished it. No distortion of lower symmetry was looked for, except any that an order of spins or orbitals brings, so the crystal may be unstable against one.", "The hull is built from a list of measured and predicted phases of these elements, in the same method. Most of those were relaxed by a learned potential and then loosely by DFT, which in a few left the potential's cell as it was.", "The energies of the metals with a U, and of O₂, F₂ and Cl₂, each have a shift that is fitted to measured formation enthalpies.", "A label such as Li1 counts that element's sites, in the structure's order.", "The formation energy is relative to bcc Li, Ni's fitted energy, bcc Nb and O₂'s fitted energy.", "Our list of phases has no other structure of this formula, so none was compared.", "Its gap is called direct or indirect in the zone of the magnetic cell, which is twice as large as the crystal's primitive cell and folds its bands.", "In our tests on oxides, the gap in r²SCAN with a U missed measured ones by 0.5 eV on average, and was about as often too wide as too narrow.", "r²SCAN+U can choose the wrong magnetic order, or give one to a crystal that really has none."], "caution": "Some of these results are doubtful; see the notes after them.", "values": {"formation_energy_eV_per_atom": -2.266, "energy_above_hull_meV_per_atom": 39, "band_gap_eV": 0.81, "gap_is_direct": false, "least_direct_gap_eV": 1.05, "density_g_per_cm3": 4.28, "volume_Å3_per_atom": 8.9, "magnetic_order": "antiferromagnetic", "kind_of_order_is_decided_in_this_method": false, "net_moment_μB_per_formula_unit": 0.0, "dimensions_of_bonding": 3, "is_polar": true, "nearest_neighbours_Å": {"Ni–O": 1.88, "Nb–O": 1.96, "Li–O": 2.02}, "neighbours": {"Li1, Li2 and Li3": "6 O at 2.02 to 2.30 Å [LiO₆ octahedron, uneven bonds, angles 82 to 100°]", "Li4": "6 O (2 at 2.07, 2 at 2.09 and 2 at 2.18 Å) [LiO₆ octahedron, angles 84 to 97°]", "Ni": "6 O (2 at 1.88, 2 at 2.00 and 2 at 2.07 Å) [NiO₆ octahedron, uneven bonds, angles 85 to 94°]", "Nb": "6 O (4 at 1.96 and 2 at 2.06 Å) [NbO₆ octahedron, angles 82 to 95°]", "O1, O2 and O3": "1 Ni at 1.88 to 2.07 Å, 1 Nb at 1.96 to 2.06 Å and 4 Li at 2.02 to 2.30 Å"}, "shortest_distances_of_other_pairs_Å": {"Li–Li": 2.78, "Li–Ni": 2.86, "Li–Nb": 2.89, "Ni–Nb": 2.9}, "lowest_mixture_of_other_formulas": [{"formula": "Li3NbO4", "space_group": "I-43m", "share_of_atoms": 0.667, "formation_energy_eV_per_atom": -2.702, "structure_is_from": "the Materials Project"}, {"formula": "Li2NiO3", "space_group": "C2/m", "share_of_atoms": 0.25, "formation_energy_eV_per_atom": -1.604, "structure_is_from": "the Materials Project"}, {"formula": "NiO", "space_group": "Fm-3m", "share_of_atoms": 0.083, "formation_energy_eV_per_atom": -1.234, "structure_is_from": "the Materials Project"}], "energy_above_that_mixture_meV_per_atom": 39}, "structure": {"cell": {"a": 5.013, "b": 8.864, "c": 5.055, "beta": 107.94}, "sites": [["Li", "2a", 0, 0, 0], ["Li", "2a", 0, 0.3189, 0], ["Li", "2a", 0, 0.6837, 0], ["Li", "2b", 0, 0.1696, 0.5], ["Ni", "2b", 0, 0.8346, 0.5], ["Nb", "2b", 0, 0.5077, 0.5], ["O", "4c", 0.2399, 0.841, 0.2789], ["O", "4c", 0.2319, 0.6627, 0.7393], ["O", "4c", 0.2431, 0.4876, 0.2627]], "relaxed_in": "r²SCAN+U (U = 2.4 eV on Ni)", "before_relaxation": {"source": "a calculated one from the Open Quantum Materials Database", "space_group": "C2", "cell": {"a": 5.029, "b": 8.809, "c": 5.066, "beta": 108.67}, "sites": [["Li", "2a", 0, 0, 0], ["Li", "2a", 0, 0.3186, 0], ["Li", "2a", 0, 0.6791, 0], ["Li", "2b", 0, 0.1679, 0.5], ["Ni", "2b", 0, 0.8344, 0.5], ["Nb", "2b", 0, 0.5072, 0.5], ["O", "4c", 0.2359, 0.8386, 0.2768], ["O", "4c", 0.2372, 0.6645, 0.7433], ["O", "4c", 0.243, 0.4884, 0.2591]]}}, "notes_on_the_results": {"notes": ["The lowest orders that were compared lie within 1 meV per magnetic atom of each other, so in this method the crystal would order only below about 10 K, if at all, unless other pairs of spins couple more strongly.", "Through their 6 O, Li1 to Li3 each share edges with 8 Li, 2 Ni and 2 Nb, and corners with 2 Li (Li–O–Li 170 to 175°), 2 Ni and 2 Nb. Through its 6 O, Li4 shares edges with 6 Li, 3 Ni and 3 Nb, and corners with 6 Li (Li–O–Li 170 to 175°). Through its 6 O, Ni shares edges with 9 Li and 3 Nb, and corners with 6 Li. Through its 6 O, Nb shares edges with 9 Li and 3 Ni, and corners with 6 Li.", "The magnetic order is undecided, since the lowest states are too close to rank with confidence.", "The gap depends on the order: in r²SCAN+U and on the same k-points, another state, with a net moment of 1.0 μB per formula unit, has a gap that is 0.18 eV narrower.", "Occupations of the d shells' natural orbitals, out of 1 for each spin, with U = 2.4 eV on Ni: Ni, majority 1.00 × 3, 0.99, 0.60 and minority 1.00 × 2, 0.99, 0.36, 0.24.", "The electrons with a U may settle in several states, and this is the lowest that a search found in this cell."]}, "run_times": {"relaxation_and_ground_state": ["The learned potential PET-OMat, first guess at the structure, which DFT may not use (12 atoms): 9 s on 4 vCPUs (Intel Xeon).", "r²SCAN+U single point, 9 runs: from 17 s (12 atoms, 192 k-points, light settings) to 43 s (12 atoms, 80 k-points, spin-polarised) on 4 vCPUs (Intel Xeon), summing to 4.0 min.", "r²SCAN+U single point, 9 runs (spin-polarised): from 14 s (12 atoms, 360 k-points) to 34 s (24 atoms, 96 k-points, light settings) on 16 vCPUs (Intel Xeon), summing to 3.9 min.", "r²SCAN+U search for the lowest filling of the orbitals, 3 runs (spin-polarised, light settings): from 32 s (24 atoms, 12 k-points) to 52 s (12 atoms, 3×3×3 k-mesh) on 4 vCPUs (Intel Xeon), summing to 2.2 min.", "r²SCAN+U relaxation (12 atoms, 192 k-points, spin-polarised, 9 steps): 36 s on 16 vCPUs (Intel Xeon).", "r²SCAN+U single point with band energies, 2 runs (24 atoms, 256 k-points, spin-polarised): 44 s (bands at 20 k-points) and 75 s (bands at 185 k-points) on 16 vCPUs (Intel Xeon).", "Together these used 2.1 vCPU-hours."]}}